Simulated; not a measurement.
{"formula": "Pd8Ga2Se", "space_group": "C2/m", "property": "relaxed structure and formation energy", "method": {"name": "r²SCAN", "program": "dft", "known_error": "On alloys and other crystals with few anions or none in our tests, it missed measured formation enthalpies by 0.05 eV per atom and volumes by 1.5% on average. Its competing phases and elements may have used any of our builds. Put on one zero, their energies agreed within 0.13 meV per atom in nine of ten, but about one magnetic run in fifty ended in another state."}, "notes": ["A learned potential took the relaxation's first steps, and DFT finished it. No distortion of lower symmetry was looked for, except any that an order of spins or orbitals brings, so the crystal may be unstable against one.", "The hull is built from a list of measured and predicted phases of these elements, in the same method. Most of those were relaxed by a learned potential and then loosely by DFT, which in a few left the potential's cell as it was.", "In our tests the cohesive energies of 22 transition metals missed by 0.4 eV per atom on average, and a compound carries its elements' errors in proportion.", "The states at the Fermi level are averaged over about 0.1 eV.", "A label such as Pd1 counts that element's sites, in the structure's order."], "caution": "Some of these results are doubtful; see the notes after them.", "values": {"formation_energy_eV_per_atom": -0.42, "energy_above_hull_meV_per_atom": 24, "cohesive_energy_eV_per_atom": 4.15, "band_gap_eV": 0.0, "states_at_fermi_level_per_eV_per_atom": 0.39, "unenhanced_sommerfeld_coefficient_mJ_per_K2_per_mol_of_atoms": 0.92, "density_g_per_cm3": 10.53, "volume_Å3_per_atom": 15.34, "magnetic_order": "none", "dimensions_of_bonding": 3, "is_polar": false, "nearest_neighbours_Å": {"Pd–Ga": 2.44, "Pd–Se": 2.51}, "neighbours": {"Pd1": "1 Se at 2.55 Å, 2 Ga at 2.64 Å and 9 Pd at 2.77 to 3.13 Å", "Pd2": "3 Ga (1 at 2.51 and 2 at 2.60 Å), 1 Se at 2.51 Å and 6 Pd at 2.77 to 2.89 Å", "Pd3": "3 Ga (1 at 2.44 and 2 at 2.67 Å) and 6 Pd at 2.78 to 2.91 Å", "Pd4": "1 Ga at 2.48 Å, 2 Se at 2.56 Å and 8 Pd at 2.79 to 3.13 Å", "Ga": "9 Pd at 2.44 to 2.67 Å", "Se": "8 Pd (2 at 2.51, 2 at 2.55 and 4 at 2.56 Å) [SePd₈ cube]"}, "shortest_distances_of_other_pairs_Å": {"Ga–Ga": 3.94}, "lowest_mixture_of_other_formulas": [{"formula": "Pd13Ga5", "space_group": "C2/m", "share_of_atoms": 0.511, "formation_energy_eV_per_atom": -0.558, "structure_is_from": "the Materials Project"}, {"formula": "Pd7Se4", "space_group": "P2_12_12", "share_of_atoms": 0.25, "formation_energy_eV_per_atom": -0.302, "structure_is_from": "the Materials Project"}, {"formula": "Pd5Ga", "space_group": "Pnma", "share_of_atoms": 0.239, "formation_energy_eV_per_atom": -0.351, "structure_is_by_analogy": true}], "energy_above_that_mixture_meV_per_atom": 24}, "structure": {"cell": {"a": 14.935, "b": 4.144, "c": 5.722, "beta": 107.63}, "sites": [["Pd", "4i", 0.0967, 0, 0.4518], ["Pd", "4i", 0.1628, 0, 0.959], ["Pd", "4i", 0.2954, 0, 0.7005], ["Pd", "4i", 0.4743, 0, 0.2357], ["Ga", "4i", 0.3164, 0, 0.2944], ["Se", "2a", 0, 0, 0]], "relaxed_in": "r²SCAN", "before_relaxation": {"source": "a calculated one from the Alexandria database", "space_group": "C2/m", "cell": {"a": 14.978, "b": 4.2, "c": 5.762, "beta": 107.38}, "sites": [["Pd", "4i", 0.0973, 0, 0.4513], ["Pd", "4i", 0.1621, 0, 0.9579], ["Pd", "4i", 0.2978, 0, 0.7057], ["Pd", "4i", 0.4756, 0, 0.236], ["Ga", "4i", 0.3159, 0, 0.2948], ["Se", "2a", 0, 0, 0]]}}, "notes_on_the_results": {"notes": ["The formation energy is relative to fcc Pd (ferromagnetic in r²SCAN, unlike the real metal; the moments lower that metal by about 10 meV per Pd atom), α-Ga and trigonal Se.", "Another structure of this formula, one built by analogy with a form of Pd₈In₂Se, in space group P4/mmm, lies 5 meV per atom below the crystal. That structure has a formation energy of −0.425 eV per atom and 15.3 Å³ per atom, and is listed with 11 atoms in its primitive cell. On its own mesh of k-points, that structure's gap is zero in r²SCAN.", "No lower state came from starting with parallel spins."]}, "run_times": {"relaxation_and_ground_state": ["The learned potential PET-MAD, first guess at the structure, which DFT may not use (11 atoms): 12 s on 4 vCPUs (Intel Xeon).", "r²SCAN single point, 2 runs (11 atoms): 19 s (200 k-points, light settings) and 20 s (72 k-points, spin-polarised) on 4 vCPUs.", "r²SCAN single point, 3 runs (11 atoms): from 11 s (200 k-points, spin-polarised, light settings) to 18 s (576 k-points) on 16 vCPUs (AMD EPYC), summing to 42 s.", "r²SCAN relaxation (11 atoms, 243 k-points, 6 steps): 21 s on 16 vCPUs (AMD EPYC).", "r²SCAN single point with band energies (11 atoms, 288 k-points, bands at 372 k-points): 29 s on 16 vCPUs (AMD EPYC).", "Together these used 28 vCPU-minutes."]}}